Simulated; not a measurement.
{"material": "Fm-3m Rh(110) on Pm-3n Cr₃Si(110)", "family": "joints between two conductors", "design": {"substrate": "Cr3Si", "film": "Rh", "fit": 1}, "method": "One abrupt interface between two stoichiometric slabs in vacuum, at 0 K, with the film strained to the substrate. Indices are on the axes of each space group's standard setting. Each crystal was relaxed beforehand in r²SCAN+rVV10 in VASP. The learned potential PET-MAD ranked its faces and endings, and with D3 chose the arrangement, and but for magnetic metals and some other magnets set the film's thinning and inner displacements and each slab's far face, which DFT holds as they are. r²SCAN+rVV10 in our DFT code (PAW, 480 eV, dipole correction) relaxed up to 6 Å on each side of the interface, and the same atoms of each slab alone, for up to three pairs of endings. The values are those of the pair with the highest work of separation less the cost of its two cuts, which is the potential's less what the bare slabs gain in DFT.", "check_against_measurements": {"summary": "The works were compared with published values for 30 pairs. The 6 pairs of solid elements, whose values rest on estimated surface energies, were 0.27 J/m² off (root mean square), but the 24 of a metal on a carbide, nitride or boride, mostly measured as liquid drops and then raised by 28% (the median by which the solid metals' calculated surface energies exceed their liquids' measured surface tensions), were 1.3 J/m² too high on average, and their differences hardly beat predicting none (1.15 against 1.26 J/m²). The work functions of 41 faces, nearly all of elements, were 0.31 eV off, and 0.11 eV too low on average. Works between other compounds, and the distance, are unchecked. About a fifth of the library was added after this comparison: most of its magnets, ordered alloys and semimetals, every crystal of over 24 atoms, and those with Pr, Nd or a noble gas.", "properties": {"work of separation": {"bar": "missed, with an error in a change of 1.18 J/m², against a bar of 0.45 and 1.44 for predicting no change", "least_change_taken_as_resolved": "1.45 J/m²"}, "contact potential": {"bar": "missed, with an error in a change of 0.41 eV, against a bar of 0.30 and 0.82 for predicting no change", "least_change_taken_as_resolved": "0.45 eV"}}}, "warnings": ["Nothing tests how far the two crystals would react in time, or whether this interface could be grown. Other faces, endings or oxygen contents can give very different values."], "substrate": {"formula": "Cr3Si", "space_group": "Pm-3n", "lattice_lengths_A": [4.466, 4.466, 4.466], "face": "(110)", "cells_in_the_ending": 1, "outer_planes_before_relaxing": "Cr₂, Cr₂ at 0.8 Å, Cr₂ at 1.6 Å, Si₂ at 2.4 Å", "on_the_relaxed_bare_face": "each element's outermost atom lies at a depth of 0.0 Å for Cr and 2.3 Å for Si", "bare_work_function_eV": 4.22}, "film": {"formula": "Rh", "space_group": "Fm-3m", "lattice_lengths_A": [3.795, 3.795, 3.795], "face": "(110)", "cells_in_the_ending": 1, "outer_planes_before_relaxing": "Rh, Rh at 1.3 Å, Rh at 2.7 Å", "note": "The lattice lengths are the unstrained crystal's, and the bare levels the strained film's.", "bare_work_function_eV": 4.76}, "fit": "3 cells of Rh(110) on 1 of Cr₃Si(110), with [1-1-2] along [001], in 28.2 Å² and 59 atoms; the film is strained by −3.9% and −3.9% in the plane and +3.6% along its normal", "values": {"work_of_separation_J_per_m2": 6.91, "shortest_distance_across_A": 2.33, "contact_potential_eV": 0.54}, "standard_errors": {}, "definitions": {"work_of_separation_J_per_m2": "The energy to part the interface into two relaxed slabs, with the film still strained.", "shortest_distance_across_A": "The shortest distance between an atom of the substrate and one of the film.", "contact_potential_eV": "The film's work function less the substrate's, on the bare faces that join."}, "search": ["the learned potential PET-MAD, with D3's dispersion, relaxed 30 placings of 3 pairs of endings, and has a work of separation of 6.90 J/m² for this one", "Cr₃Si ends, before relaxing and in one cell of its face, in Cr₂, Cr₂ at 0.8 Å, Cr₂ at 1.6 Å, Si₂ at 2.4 Å"], "other_endings": ["in the same DFT with Cr₃Si ending in Si₂, Cr₂ at 0.8 Å, Cr₂ at 1.6 Å, Cr₂ at 2.4 Å, which ranks 1.37 J/m² behind: contact potential +0.09 eV and work of separation 5.64 J/m², with a bare work function of 4.67 eV for Cr₃Si and Rh–Si nearest across (its joined cell's furthest atom, of Rh, moved 0.49 Å)", "in the same DFT with Cr₃Si ending in Si, Cr₂ at 0.8 Å, Cr₂ at 1.6 Å, Cr₂ at 2.4 Å (the cut goes through a plane of Si₂, and leaves it partly filled, with Si), which ranks 1.43 J/m² behind: contact potential −0.01 eV and work of separation 5.51 J/m², with a bare work function of 4.77 eV for Cr₃Si and Rh–Cr nearest across (its joined cell's furthest atom, of Rh, moved 2.04 Å; less sure, for a rearranged joined cell)"], "bonding": "shortest distance across 2.33 Å (Rh–Cr, the film's atom first); contacts within 1.17 times their covalent radii and 0.7 Å of both atoms' shortest: Rh–Cr 56.7 per nm² at 2.33–3.00 Å", "structure": {"cell_A": [[4.466, 0.0, 0.0], [0.0, 6.316, 0.0], [0.0, 0.0, 38.4]], "symbols": "Si Si Cr Cr Cr Cr Cr Cr Si Si Cr Cr Cr Cr Cr Cr Si Si Cr Cr Cr Cr Cr Cr Si Si Cr Cr Cr Cr Cr Cr Rh Rh Rh Rh Rh Rh Rh Rh Rh Rh Rh Rh Rh Rh Rh Rh Rh Rh Rh Rh Rh Rh Rh Rh Rh Rh Rh", "substrate_atoms": 32, "positions_from_the_learned_potential_A": [[0.0, 6.3, 7.24], [2.24, 3.18, 7.24], [2.24, 5.57, 7.92], [0.0, 3.9, 7.92], [1.12, 1.58, 8.75], [3.35, 1.58, 8.75], [2.23, 4.0, 9.51], [0.0, 5.47, 9.51], [0.0, 3.16, 10.3], [2.23, 6.31, 10.3], [2.23, 2.36, 11.08], [4.47, 0.8, 11.08], [1.11, 4.74, 11.88], [3.35, 4.74, 11.88], [2.23, 0.79, 12.66], [0.0, 2.37, 12.66], [0.0, 0.0, 13.45], [2.23, 3.16, 13.45], [2.24, 5.53, 14.23], [4.46, 3.95, 14.23], [1.11, 1.58, 15.02], [3.35, 1.58, 15.03], [2.23, 3.94, 15.82], [0.0, 5.53, 15.82], [0.02, 3.12, 16.58], [2.21, 0.04, 16.58], [2.21, 2.34, 17.46], [0.02, 0.81, 17.46], [1.13, 4.73, 18.24], [3.35, 4.74, 17.9], [2.49, 0.49, 19.0], [4.16, 2.66, 19.0], [0.35, 0.52, 31.16], [2.58, 0.52, 29.88], [1.83, 2.63, 28.48], [2.58, 0.52, 27.08], [0.34, 0.52, 25.74], [2.57, 0.53, 24.36], [0.34, 0.53, 22.95], [2.56, 0.55, 21.55], [0.34, 0.48, 20.03], [1.83, 2.63, 31.16], [4.07, 2.63, 29.88], [3.32, 4.73, 28.48], [4.06, 2.63, 27.08], [1.83, 2.63, 25.74], [4.07, 2.62, 24.36], [1.84, 2.63, 22.95], [4.09, 2.6, 21.55], [1.84, 2.66, 20.03], [3.32, 4.73, 31.16], [1.09, 4.73, 29.88], [0.34, 0.52, 28.48], [1.09, 4.73, 27.08], [3.32, 4.73, 25.74], [1.09, 4.73, 24.34], [3.32, 4.73, 22.97], [1.09, 4.73, 21.58], [3.31, 4.73, 20.22]], "relaxed_positions_A": [[0.0, 6.3, 7.24], [2.24, 3.18, 7.24], [2.24, 5.57, 7.92], [0.0, 3.9, 7.92], [1.12, 1.58, 8.75], [3.35, 1.58, 8.75], [2.23, 4.0, 9.51], [0.0, 5.47, 9.51], [0.0, 3.16, 10.3], [2.23, 6.31, 10.3], [2.23, 2.36, 11.08], [4.47, 0.8, 11.08], [1.11, 4.74, 11.88], [3.35, 4.74, 11.88], [2.23, 0.79, 12.66], [0.0, 2.37, 12.66], [0.0, 0.0, 13.45], [2.23, 3.16, 13.45], [2.23, 5.52, 14.24], [4.46, 3.95, 14.24], [1.12, 1.58, 15.02], [3.35, 1.58, 15.03], [2.23, 3.92, 15.83], [0.0, 5.55, 15.82], [0.02, 3.11, 16.61], [2.21, 0.05, 16.6], [2.21, 2.36, 17.49], [0.01, 0.8, 17.49], [1.12, 4.73, 18.22], [3.35, 4.74, 17.94], [2.48, 0.48, 19.04], [4.18, 2.67, 19.05], [0.35, 0.52, 31.23], [2.58, 0.52, 29.94], [1.83, 2.62, 28.54], [2.58, 0.52, 27.14], [0.35, 0.52, 25.8], [2.58, 0.52, 24.4], [0.33, 0.52, 23.01], [2.55, 0.54, 21.59], [0.33, 0.49, 20.06], [1.84, 2.62, 31.23], [4.07, 2.62, 29.94], [3.32, 4.73, 28.54], [4.07, 2.62, 27.14], [1.83, 2.62, 25.8], [4.07, 2.62, 24.4], [1.85, 2.62, 23.01], [4.1, 2.6, 21.59], [1.86, 2.64, 20.06], [3.32, 4.73, 31.23], [1.09, 4.73, 29.94], [0.35, 0.52, 28.54], [1.09, 4.73, 27.14], [3.32, 4.73, 25.8], [1.09, 4.73, 24.39], [3.32, 4.73, 23.02], [1.09, 4.73, 21.63], [3.32, 4.73, 20.27]], "largest_force_eV_per_A": 0.014}, "run_times": ["structure search with the learned potential PET-MAD and D3 (59 atoms): 252 s on 16 vCPUs (AMD EPYC).", "r²SCAN+rVV10 relaxation of a slab in our DFT code, 7 runs (27 to 59 atoms): 26 to 188 s each on 16 vCPUs (AMD EPYC).", "r²SCAN+rVV10 single point of a slab in our DFT code, 7 runs (27 to 59 atoms): 24 to 186 s each on 16 vCPUs (AMD EPYC)."]}